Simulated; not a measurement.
{"formula": "K2SrPuO4", "space_group": "P2/m", "property": "magnetic ground state among collinear orders", "method": {"name": "r²SCAN", "program": "dft", "known_error": "On compounds of Ce, Yb and the actinides in our tests, it told rightly whether a magnet has a net moment or is an antiferromagnet in 29 of 41, and gave moments to 30 of 43 that have no magnetic order."}, "notes": ["The moments are spins alone, and a site's is that within a sphere whose radius is about 0.4 of its atom's shortest bond.", "A label such as O1 counts that element's sites, in the structure's order.", "The values with spin–orbit coupling rest on a further run, with no atom moved and the spins started along c. All the others leave it out. A small change in an actinide's spin doesn't show that the coupling matters little.", "A partly filled 5f shell has several states in r²SCAN, and a calculation can end in one that is up to 0.1 eV per atom above the lowest, with another gap and another ranking of the magnetic orders.", "The moments on plutonium are the spins alone, without the orbital moment, which opposes the spin and is usually as large or larger. The real moments on plutonium, and their order, may be quite different, or they may vanish.", "r²SCAN puts the filled 5f levels of plutonium too high and the empty ones too low, so the real gap may be much wider than r²SCAN's, as it was by 1.5 to 2 eV in our tests of three dioxides.", "With spin–orbit coupling a gap in r²SCAN is usually too narrow, so it needn't be nearer the real one than the gap without."], "caution": "Some of these results are doubtful; see the notes after them.", "structure": {"cell": {"a": 6.255, "b": 3.603, "c": 6.529, "beta": 108.89}, "sites": [["K", "1a", 0, 0, 0], ["K", "1e", 0.5, 0.5, 0], ["Sr", "1f", 0, 0.5, 0.5], ["Pu", "1g", 0.5, 0, 0.5], ["O", "2m", 0.2703, 0, 0.6884], ["O", "2n", 0.2903, 0.5, 0.3072]], "relaxed_in": "r²SCAN", "starting_structure": "a calculated one from the Alexandria database"}, "values": {"magnetic_order": "antiferromagnetic", "kind_of_order_is_decided_in_this_method": true, "net_moment_μB_per_formula_unit": 0.0, "site_moments_μB": {"Pu": [3.53, -3.53], "O1": [0.05, -0.05]}, "with_spin_orbit": {"sizes_of_spin_moments_μB": {"Pu": 3.36}}, "without_it_on_the_same_k_points": {"sizes_of_spin_moments_μB": {"Pu": 3.53}}, "list_of_orders": [{"order": "the ground state's order (spins opposed in all of the Pu–Pu pairs at 3.61 Å, all at 6.25 Å and all at 6.53 Å)", "energy_meV_per_magnetic_atom": -6.6}, {"order": "spins opposed in all of the Pu–Pu pairs at 3.61 Å, all at 6.25 Å and none at 6.53 Å", "energy_meV_per_magnetic_atom": -6.4}, {"order": "spins opposed in all of the Pu–Pu pairs at 3.61 Å, none at 6.25 Å and all at 6.53 Å", "energy_meV_per_magnetic_atom": -6.2}, {"order": "spins opposed in all of the Pu–Pu pairs at 3.61 Å, none at 6.25 Å and none at 6.53 Å", "energy_meV_per_magnetic_atom": -6.1}, {"order": "parallel spins", "energy_meV_per_magnetic_atom": 0}]}, "ground_state": {"method": "r²SCAN", "program": "dft", "energy_above_hull_meV_per_atom": 0}, "notes_on_the_results": {"notes": ["By their coarse meshes of k-points, the list's energies can be several meV off.", "Spins are opposed in all of the Pu–Pu pairs at 3.60 Å. The spins form alternating (1 1 −1) layers, 3.0 Å apart.", "This is the lowest state found from nine collinear starts. The list's distances and energies, per Pu, are from rougher runs with fewer k-points, on the structure relaxed from parallel spins. With the two compared states relaxed and with the full k-points, this state lies 6.8 meV per Pu below parallel spins. The list leaves out further states, from −2.8 up."]}}